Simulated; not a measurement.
{"formula": "Ba(H2PO2)2", "space_group": "Ccce", "property": "lattice thermal conductivity", "of": {"temperature_K": 600}, "method": {"name": "the phonons' Boltzmann equation by relaxation times, with three-phonon and isotope scattering, and wave-like tunnelling between branches, on forces from r²SCAN+rVV10", "program": "The DFT code and phono3py 4.13, with our own scripts for the force constants", "known_error": "In our tests near 300 K, some in PBEsol, crystals that were too anharmonic for this method or had imaginary modes came out at 0.3 to 4 times the measured value."}, "notes": ["Hydrogen's zero-point motion is large, and its effect on the force constants is left out.", "Wavevectors q are in the reciprocal axes of the conventional cell. After ≡ comes the shortest equivalent one.", "The remaining notes are on the crystal's structure and ground state.", "The gap in r²SCAN+rVV10 is typically 20 to 30% too narrow, by our tests."], "caution": "Some of these results are doubtful; see the notes after them.", "structure": {"origin_choice": 2, "cell": {"a": 6.259, "b": 15.062, "c": 6.125}, "sites": [["Ba", "4a", 0, 0.25, 0.25], ["H", "16i", 0.1208, 0.0436, 0.6195], ["P", "8f", 0, 0.6021, 0.25], ["O", "16i", 0.1497, 0.1543, 0.896]], "relaxed_in": "r²SCAN+rVV10", "starting_structure": "a measured one from the Crystallography Open Database"}, "values": {"conductivity_W_per_m_K": null}, "ground_state": {"method": "r²SCAN+rVV10", "program": "dft", "energy_above_hull_meV_per_atom": 53, "magnetic_order": "none"}, "notes_on_the_results": {"notes": ["The conductivity isn't settled, since the fitted force constants give imaginary phonons, among them one of 17i cm⁻¹ at the zone-boundary point q = (1, 0, 0) ≡ (0, 1, 0) (in the Brillouin zone of Ccce), moving the atoms mostly along c, with 46% of its kinetic energy on Ba, 27% on P and 25% on O, so the crystal may be unstable at 0 K in this method, though the error from the fit or the k-points can be as large in a soft mode.", "With the imaginary modes simply left out, phono3py gives 1.2 W/(m K) at 600 K, as a mean over directions, with principal values from 0.58 to 1.7. That is by relaxation times and tunnelling, and without four-phonon scattering. It may be far off, and counts as no value. In our test in DFT, five real crystals with modes of up to 110i cm⁻¹ came out at 0.3 to 1.9 times their measured conductivities.", "Its harmonic spectrum, by frozen waves, leaves it unsettled whether any mode is imaginary. The lowest came out at 14i cm⁻¹ at the zone-boundary point q = (1, 0, 0) ≡ (0, 1, 0)."]}, "run_times": {"this_property": ["Drawing of randomly displaced supercells: 2 s on 4 vCPUs (AMD EPYC).", "r²SCAN+rVV10 single point, 66 runs: from 5 s (88 atoms, 2 k-points) to 21 s (110 atoms, 2×2×2 k-mesh) on 16 vCPUs, summing to 10 min.", "r²SCAN+rVV10 single point, 2 runs (66 atoms, 2 k-points): 12 s each on 4 vCPUs (AMD EPYC).", "r²SCAN DFPT permittivity and Born charges with their ground state (22 atoms, 36 k-points, further k-points of its own for the field's response): 12 s on 16 vCPUs (AMD EPYC).", "phono3py, harmonic phonons, after a fit of force constants to given forces (22 atoms, 294 q-points): 91 s on 16 vCPUs (AMD EPYC).", "phono3py, phonon Boltzmann transport by relaxation times with three-phonon scattering, after a fit of force constants to given forces (22 atoms, 294 q-points): 3.6 min on 16 vCPUs (AMD EPYC).", "Together these used 4.2 vCPU-hours."]}}